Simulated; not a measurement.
{"formula": "Ba2Au4ZnSi3", "space_group": "P-4m2", "property": "orbital make-up of the electronic states", "method": {"name": "r²SCAN, with Löwdin's projections of the states", "program": "our DFT code", "known_error": "In our tests on 61 crystals, our DFT code and VASP agreed within 0.05 eV on a centre and 1 point on a share nine times in ten, but another choice of orbitals often changes a share by 10 to 60% of itself, and typically moves a centre by 0.1 eV, or by 0.3 for an early metal's d and 0.7 for a metal's p."}, "notes": ["Our DFT code projects the states on free atoms' orbitals, made orthogonal by Löwdin's method, and our own script averages over energy, so counts and shares are approximate.", "A shell's centre is the mean energy of the middle 80% of its filled states, over all its element's atoms, and its marks are the means around their 10% and 90% points. Its count includes its share of the bonds, so a formally empty shell has one too.", "In our tests against measurement (in arXiv:1505.05245 and arXiv:2007.11150), r²SCAN put the d states of Zn and Cd 1.6 to 3.2 eV too high.", "Energies are from the Fermi level, and states are counted down to −12 eV, or −17 for Ba 5p, Zn 3d and Si 3p. A shell may have gaps between its marks, so its centre is a mean and needn't be a level. Weight in a distant band can pull a mark far out, and the centre too.", "Densities of states are of both spins, and are converged to about 5%, except beside narrow peaks and in dips. Those at the Fermi level are averaged over about 0.1 eV, so beside a steep edge they take in its tail.", "The rest of the states lies in shells that aren't named, such as most elements' outer s, or in no orbital, as between the atoms. Most metals' empty p shells aren't projected on, so their neighbours' counts and shares take in part of that weight.", "The empty d shell of Ba is projected on for the shares, and not for the counts.", "The d shell of Ba is wide enough to take in part of the neighbours' states, so its weight at the Fermi level can be too high.", "These states are calculated without spin–orbit coupling, which would split Au 5d and Ba 5p."], "structure": {"cell": {"a": 4.556, "c": 10.354}, "sites": [["Ba", "2g", 0, 0.5, 0.2513], ["Au", "1a", 0, 0, 0], ["Au", "1b", 0.5, 0.5, 0], ["Au", "2g", 0, 0.5, 0.623], ["Zn", "1c", 0.5, 0.5, 0.5], ["Si", "1d", 0, 0, 0.5], ["Si", "2g", 0, 0.5, 0.8754]], "relaxed_in": "r²SCAN", "starting_structure": "a calculated one from the Alexandria database"}, "values": {"filled_shells": {"Ba 5p": {"electrons_per_atom": 6.0, "centre_eV": -13.34, "lower_mark_eV": -13.5, "upper_mark_eV": -12.0}, "Au 5d": {"electrons_per_atom": 9.6, "centre_eV": -5.17, "lower_mark_eV": -6.4, "upper_mark_eV": -3.7}, "Zn 3d": {"electrons_per_atom": 10.0, "centre_eV": -7.8, "lower_mark_eV": -7.9, "upper_mark_eV": -7.0}, "Si 3p": {"electrons_per_atom": 3.4, "centre_eV": -3.05, "lower_mark_eV": -6.6, "upper_mark_eV": -0.5}}, "states_at_the_fermi_level_per_eV_per_atom": 0.37, "mean_states_per_eV_per_atom_in_ranges_from_the_fermi_level": {"−1.5 to 0 eV": 0.43, "−0.3 to 0 eV": 0.41, "0 to 0.3 eV": 0.42, "0 to 1.5 eV": 0.35}, "shares_at_the_fermi_level_percent": {"Si 3p": 40, "Ba 5d": 25, "Au 5d": 12, "the rest": 22}, "states_at_the_fermi_level_per_eV_per_atom_of_its_element": {"Ba 5d": 0.47, "Au 5d": 0.11, "Zn 3d": 0.006, "Si 3p": 0.5}}, "ground_state": {"method": "r²SCAN", "program": "our DFT code", "energy_above_hull_meV_per_atom": 42, "magnetic_order": "none"}, "notes_on_the_results": {"notes": ["Within 1.5 eV of the Fermi level the density of states, per eV and atom and averaged over about 0.1 eV, is highest (0.58) at −0.85 eV. It stays above half of that from −2.23 to +1.23 eV, which reaches beyond those 1.5 eV. Within 1.5 eV of the Fermi level it is lowest (0.19) at +1.40 eV."]}, "run_times": {"this_property": ["Our DFT code, r²SCAN single point with density of states, 2 runs (10 atoms, 256 k-points, 1,575-point k-mesh for the density of states): 32 to 37 s each on 16 vCPUs (AMD EPYC).", "Of these, the runs added for the analysis of the shells (methods run: r²SCAN) used 9.9 vCPU-minutes.", "Of these, the runs added for the analysis of the Fermi level (methods run: r²SCAN) used 8.5 vCPU-minutes.", "A calculation may also rest on runs that weren't added for it."]}}